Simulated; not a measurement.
{"formula": "KYCu2P2", "space_group": "P-3m1", "property": "Bader charges", "method": {"name": "r²SCAN, with Bader's analysis of the density", "program": "our DFT code", "known_error": "In our tests on over 100 crystals, our DFT code's and VASP's mean charges of an element differed by 0.01 e in the median, and by about 0.3 e at most, in perchlorates, where our DFT code's match a calculation with all the electrons."}, "notes": ["A Bader charge is not an oxidation state: in a salt it's usually smaller, and in an alloy it also counts how the atoms share the space.", "Our own script averages the atoms' charges, and gives any maximum of the density on a bond between two like atoms of a non-metal or metalloid to those atoms.", "Electrons between the atoms, as in an electride, count as an atom's unless the density has a maximum there."], "values": {"mean_charges_e": {"K": 0.76, "Y": 1.82, "Cu": -0.02, "P": -1.27}, "mean_basin_volumes_Å3": {"K": 21.0, "Y": 14.3, "Cu": 16.6, "P": 25.9}}, "structure": {"cell": {"a": 3.998, "c": 8.698}, "sites": [["K", "1a", 0, 0, 0], ["Y", "1b", 0, 0, 0.5], ["Cu", "2d", "1/3", "2/3", 0.2835], ["P", "2d", "1/3", "2/3", 0.7073]], "relaxed_in": "r²SCAN", "starting_structure": "a calculated one from the Alexandria database"}, "ground_state": {"method": "r²SCAN", "program": "our DFT code", "energy_above_hull_meV_per_atom": 0, "magnetic_order": "none"}, "repeats": [{"of": "Bader's analysis", "report": ["The program critic2 divided VASP's r²SCAN density of our DFT code's structure among the atoms by Bader's method.", "Bader charges, in e, as each element's mean: K +0.76, Y +1.81, Cu −0.02 and P −1.26."]}], "run_times": {"this_property": ["Our DFT code, r²SCAN single point with Bader charges (6 atoms, 882 k-points): 20 s on 4 vCPUs (Intel Xeon)."]}}